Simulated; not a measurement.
{"formula": "Sr2Ga3Al4Sn", "space_group": "P-4m2", "property": "optical response and colour of a metal", "method": {"name": "r²SCAN", "program": "dft", "known_error": "In our tests on 21 metals, its reflectance near 633 nm missed the measured one by 4 percentage points in the median, but by 19 to 28 in copper, TiN and AuAl₂, and in an earlier test by 38 in VN."}, "notes": ["The spectrum is that of independent particles, without local fields or spin–orbit coupling. The free electrons' damping isn't calculated, but taken as 0.1 eV. The transitions between bands are smeared by 0.1 eV, and their lifetimes, which would smooth peaks and dips, are left out.", "A reflectance is a flat surface's at normal incidence, and the colour is that of its mirror reflection in daylight. They and ε are means over polarisations. The film is free-standing and has that mean ε, and the sunlight is AM1.5G. The sphere is far smaller than the wavelength, and a value for a range is a mean over photon energy.", "The lowest plasmon is taken as the first energy at which ε₁ rises through zero with an ε₂ under 2, or under 5 if that zero is sharp. The strongest peak of energy loss can lie far higher. Over 8 eV ε₁ often grazes zero, so the plasmon can be many eV wide, and another zero could have counted. Its energy hasn't been tested against measurement."], "values": {"unscreened_plasma_energy_of_free_electrons_eV": 4.78, "least_unscreened_plasma_energy_over_polarisations_eV": 1.72, "polarisation_of_plasmon_and_onset": "across c", "lowest_plasmon_eV": 12.79, "interband_onset_eV": null, "reflectance_percent": {"450 nm": 63, "550 nm": 59, "633 nm": 58, "650 nm": 58}, "permittivity_at_633_nm": {"ε1": 5.7, "ε2": 29}, "interband_ε2": {"0.5 eV": 27, "0.75 eV": 26, "1 eV": 18, "1.25 eV": 17, "1.5 eV": 23, "2 eV": 30, "3 eV": 22, "5 eV": 4.6}, "colour_CIELAB": {"L*": 81, "a*": 1, "b*": -3, "C*": 3}, "sunlight_absorbed_by_an_opaque_piece_percent": 38, "daylight_through_a_10_nm_film_percent": 15, "width_of_hyperbolic_range_eV": 0.48, "absorption_of_a_small_sphere_in_water_um2_per_um3": {"400 to 700 nm": 10, "700 to 1350 nm": 4.3}, "mean_interband_ε2_from_800_to_2500_nm": 21}, "structure": {"cell": {"a": 4.562, "c": 10.812}, "sites": [["Sr", "2g", 0, 0.5, 0.2554], ["Ga", "1a", 0, 0, 0], ["Ga", "2g", 0, 0.5, 0.6275], ["Al", "1c", 0.5, 0.5, 0.5], ["Al", "1d", 0, 0, 0.5], ["Al", "2g", 0, 0.5, 0.8615], ["Sn", "1b", 0.5, 0.5, 0]], "relaxed_in": "r²SCAN", "starting_structure": "a calculated one from the Alexandria database"}, "ground_state": {"method": "r²SCAN", "program": "dft", "energy_above_hull_meV_per_atom": 63, "magnetic_order": "none"}, "notes_on_the_results": {"notes": ["The free electrons' plasma energy is 4.78 eV (5.7 across c and 1.7 along c). The plasmon is given for light polarised across c, where the crystal conducts best. That polarisation's ε₁ first rises through zero at 1.59 eV, but with an ε₂ of 24 that is too damped to count as a plasmon. The lowest zero that is sharp, or has little loss, is the plasmon at 12.79 eV.", "Up to 8 eV, the mean ε₂ of the transitions between bands has a local peak of 30 at 2.0 eV. For light polarised across c, the ε₂ of the transitions between bands is already over 1 at 0.3 eV, the lowest energy that is looked at, so no onset is given. A clear window, in which it stays under 1 just above the plasmon, is looked for only where the plasmon lies under 5 eV.", "At 633 nm, by axis, ε is −0.25 + 25i across c and 18 + 38i along c.", "The absorption of a small sphere of it in water has no strong, clear peak between 0.5 and 5 eV, but rises to 82 μm² per μm³ by 5 eV. The sphere's plasmon needs ε₁ near −3.5 and a small ε₂.", "From 0.59 eV to 1.07 eV the crystal is hyperbolic: ε₁ is negative for one polarisation and positive for another, and in both larger in size than ε₂. The loss matters least at 0.69 eV, where ε is −59 + 44i across c and 18 + 13i along c. Its lower end is set by the positive ε₁, and just beyond it ε is 14 + 14i along c. Its upper end is set by the negative ε₁, and just beyond it ε is −21 + 21i across c."]}, "run_times": {"this_property": ["r²SCAN single point with independent-particle optics (10 atoms, 256 k-points, 128-point k-mesh for the optics, 118 bands, k·p interpolation between the k-points): 1.7 min on 4 vCPUs (AMD EPYC)."]}}